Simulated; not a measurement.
{"formula": "VMoCo6", "space_group": "P4/mmm", "property": "electric field gradients and quadrupole couplings", "method": {"name": "r²SCAN", "program": "dft", "known_error": "In our tests on 74 crystals, none a known magnet or with a U, 83 quadrupole couplings lay typically 10% from the measured ones, but small ones can be far off, and in four salts with nearly degenerate d orbitals Fe's Mössbauer splittings were mostly 1.6 to 3 times too large."}, "notes": ["The gradients are for atoms at rest. Vzz is the tensor's principal value of largest size. A coupling is the size of eQVzz/h, for the isotope's tabulated quadrupole moment Q (Stone, IAEA, INDC(NDS)-0833, 2021). A site's number counts its element's sites in the structure's order.", "The gradients are those of the magnetic state, whose order, uneven filling of the orbitals or slight distortion can give a site a gradient or an asymmetry that the structure's symmetry forbids. Where it makes a site's atoms differ, the largest is given. An NQR line leaves out the hyperfine field of that order, which would split it.", "The remaining notes are on the crystal's structure and ground state.", "r²SCAN puts the magnetic metals Cr, Fe and Co too low in energy beside many of their compounds, so one that has been made can seem unstable, most of all where that element is among its competing phases.", "r²SCAN can give a metal moments that are too large, or that the real one lacks, and can choose the wrong order."], "caution": "Some of these results are doubtful; see the notes after them.", "values": {"sites": {"V": {"Vzz_1e21_V_per_m2": -0.14, "asymmetry": 0.0, "Vzz_axis": "along c", "isotope": "51V", "quadrupole_coupling_size_MHz": 0.179, "highest_NQR_line_MHz": 0.038}, "Mo": {"Vzz_1e21_V_per_m2": 0.17, "asymmetry": 0.0, "isotope": "95Mo", "quadrupole_coupling_size_MHz": 0.091, "highest_NQR_line_MHz": 0.027}, "Co1": {"Vzz_1e21_V_per_m2": -1.42, "asymmetry": 0.09, "isotope": "59Co", "quadrupole_coupling_size_MHz": 14.4, "highest_NQR_line_MHz": 3.08}, "Co2": {"Vzz_1e21_V_per_m2": -1.47, "asymmetry": 0.08, "isotope": "59Co", "quadrupole_coupling_size_MHz": 14.9, "highest_NQR_line_MHz": 3.19}}}, "structure": {"cell": {"a": 4.998, "c": 3.532}, "sites": [["V", "1a", 0, 0, 0], ["Mo", "1c", 0.5, 0.5, 0], ["Co", "2f", 0, 0.5, 0], ["Co", "4k", 0.2471, 0.2471, 0.5]], "relaxed_in": "r²SCAN", "starting_structure": "a calculated one from the Alexandria database"}, "ground_state": {"method": "r²SCAN", "program": "dft", "energy_above_hull_meV_per_atom": 125, "magnetic_order": "ferrimagnetic"}, "notes_on_the_results": {"notes": ["By Löwdin's projections, V's d orbitals hold 3.94 electrons, and dxy + dx²−y² − (dxz + dyz)/2 − dz² is 0.00, with z along the axis of Vzz. These counts move charge from anions to cations, so they compare only between sites with like neighbours, and to about 0.03 electron. A positive imbalance makes Vzz more positive, but uneven p orbitals, which aren't counted, often outweigh it.", "At Mo, Co1 and Co2, a coarser mesh of k-points may change the gradient by up to a quarter, or by 0.04 × 10²¹ V/m² where it is small."]}, "run_times": {"this_property": ["r²SCAN single point with electric field gradients, 2 runs (8 atoms, spin-polarised): 49 s (2,106 k-points) and 85 s (4,320 k-points) on 16 vCPUs (AMD EPYC).", "r²SCAN single point (8 atoms, 980 k-points, spin-polarised): 1.7 min on 4 vCPUs (AMD EPYC).", "Together these used 43 vCPU-minutes."]}}